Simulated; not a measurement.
{"formula": "Sr2Bi2O2Se3", "space_group": "C2/m", "property": "effective masses", "method": {"name": "r²SCAN without spin–orbit coupling or phonons, as the bare bands' conductivity masses, averaged over each edge's carriers at 300 K", "program": "The DFT code and BoltzTraP2 26.3.1", "known_error": "Without spin–orbit coupling, masses in compounds of Tl, Pb, Bi, Po or At can be far off, and in our tests on two lead chalcogenides were about four times the measured ones or more."}, "notes": ["A carrier's mass is the harmonic mean over directions.", "The distance to the next band is the least at one k-point, among the states within 0.1 eV of the edge.", "Spin–orbit coupling on its heavy atoms can change the masses markedly.", "Coordinates of k are in the reciprocal axes of the conventional cell.", "The remaining notes are on the crystal's structure and ground state.", "Without spin–orbit coupling, the gap in r²SCAN of a compound of Pb, Bi or Po can be far wider than the real one, as it is in PbTe and Bi₂Te₃.", "With spin–orbit coupling a gap in r²SCAN is usually too narrow, so it needn't be nearer the real one than the gap without."], "values": {"electron_mass_mₑ": 0.37, "electron_masses_by_direction_mₑ": {"along b": 0.16, "at 19° from the normal to the bc plane": 0.54, "at 19° from c": 5.0}, "electron_density_of_states_mass_mₑ": 0.8, "effective_density_of_conduction_states_at_300_K_per_cm3": 1.8e+19, "conduction_bottom_at": "Γ", "distance_to_the_next_conduction_band_eV": 0.71, "hole_mass_mₑ": 0.46, "hole_masses_by_direction_mₑ": {"at 13° from the normal to the bc plane": 0.25, "along b": 0.55, "at 13° from c": 1.4}, "hole_density_of_states_mass_mₑ": 0.61, "effective_density_of_valence_states_at_300_K_per_cm3": 1.2e+19, "valence_top_at": "zone-boundary point k = (1, 0, 0)", "distance_to_the_next_valence_band_eV": 1.12}, "structure": {"cell": {"a": 13.566, "b": 4.101, "c": 9.581, "beta": 123.17}, "sites": [["Sr", "4i", 0.1069, 0, 0.3977], ["Bi", "4i", 0.3086, 0, 0.8624], ["O", "4i", 0.3126, 0, 0.6479], ["Se", "2a", 0, 0, 0], ["Se", "4i", 0.3714, 0, 0.2858]], "relaxed_in": "r²SCAN", "starting_structure": "a measured one from the Crystallography Open Database"}, "ground_state": {"method": "r²SCAN", "program": "dft", "energy_above_hull_meV_per_atom": 0, "magnetic_order": "none"}, "notes_on_the_results": {"notes": ["The remaining notes are on the crystal's structure and ground state.", "The crystal's relaxation began in space group P2_1/c with 18 atoms in the primitive cell, and ended within 0.03 Å of the higher symmetry of space group C2/m."]}, "run_times": {"this_property": ["r²SCAN single point with band energies, 2 runs (9 atoms, 48 k-points): 14 s (bands at 51 k-points) and 17 s (bands at 69 k-points) on 4 vCPUs (AMD EPYC).", "r²SCAN single point with band energies, 4 runs (9 atoms, 48 k-points): from 8 s (bands at 261 k-points) to 10 s (bands at 320 k-points) on 16 vCPUs (AMD EPYC), summing to 38 s.", "BoltzTraP2, band interpolation and Boltzmann transport (9 atoms, 2 bands, 638 irreducible k-points): 33 s on 4 vCPUs (AMD EPYC).", "Together these used 14 vCPU-minutes."]}}